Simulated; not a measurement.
{"formula": "GaAsO4", "space_group": "I-4", "property": "band gap under pressure", "method": {"name": "r²SCAN, from cells of slightly less and more volume with the shape and atoms relaxed, at 0 K", "program": "dft", "known_error": "In our tests of r²SCAN on nine mostly stiff crystals without moments, the gap's dE/d ln V was on average 1.0 eV from the measured one and its dE/dP 7 meV per GPa, though a soft crystal's error per GPa can be many times that."}, "notes": ["The remaining notes are on the crystal's structure and ground state.", "The gap in r²SCAN is typically 20 to 30% too narrow, by our tests."], "caution": "Some of these results are doubtful; see the notes after them.", "structure": {"cell": {"a": 5.077, "c": 7.533}, "sites": [["Ga", "2a", 0, 0, 0], ["As", "2c", 0, 0.5, 0.25], ["O", "8g", 0.1508, 0.2669, 0.1278]], "relaxed_in": "r²SCAN", "starting_structure": "a calculated one from the Alexandria database"}, "values": {"gap_slope_with_pressure_meV_per_GPa": 34.9, "gap_slope_with_log_volume_eV": -0.85, "least_direct_gap_slope_with_log_volume_eV": -2.61, "hydrostatic_bulk_modulus_GPa": 24.3}, "ground_state": {"method": "r²SCAN", "program": "dft", "energy_above_hull_meV_per_atom": 15, "band_gap_eV": 4.44, "magnetic_order": "none"}, "notes_on_the_results": {"notes": ["With 2% less and more volume (steps of 0.02 in ln V), and the shape and atoms relaxed, the pressure changes by +0.49 and −0.48 GPa, which is a bulk modulus of 24.3 GPa. Each 1% of volume changes a by 0.44% and c by 0.12%.", "The r²SCAN gap changes by +15 meV when squeezed and by −19 meV when stretched, so dE/d ln V is −0.85 eV and dE/dP is 34.9 meV per GPa.", "The least direct gap changes by +50 meV when squeezed and by −54 meV when stretched, so its dE/d ln V is −2.61 eV and its dE/dP is 107.5 meV per GPa.", "A slope of under 1 eV in the volume is within the method's error, so even its sign is unsure.", "The remaining notes are on the crystal's structure and ground state.", "The crystal lies 15 meV per atom above another structure of this formula, a measured one (COD 1518033) in space group P3_121."]}, "run_times": {"this_property": ["r²SCAN relaxation in a fixed cell, 5 runs (6 atoms, 432 k-points): from 9 s (1 step) to 16 s (4 steps) on 4 vCPUs (AMD EPYC), summing to 60 s.", "r²SCAN single point with band energies, 3 runs (6 atoms, 5×5×5 k-mesh, bands at 42 k-points): 8 to 9 s each on 4 vCPUs (AMD EPYC), summing to 25 s.", "Together these used 5.7 vCPU-minutes."]}}